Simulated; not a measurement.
{"series": "SiN(C(CH3)(NCH(CH3)2))(CH(CH3)2)* → iPr-amd* + Si* (iPr-amd is N,N'-diisopropylacetamidinate, C8H17N2), on the clean faces of conductors", "what_changes": "the face", "about": "These values are gathered from the members' own records, and the series may have further members that aren't given here. A pair of members is compared in the methods that have both. The methods disagree on it if two put it in opposite orders, each by more than any stated margin, and it's otherwise too close to tell if one is within that margin. Signs are counted likewise. A percentage is null where the mean size is within the margin. Agreement between methods doesn't show that they're right.", "quantities": [{"quantity": "the reaction's energy, in eV"}, {"quantity": "the barrier, as the rise from the reactants to the highest of them, the top and the products, in eV", "methods_and_checks": ["Plane-wave PAW DFT. rev-vdW-DF2 made the structures and vibrations, from starts that learned potentials proposed, and r²SCAN+rVV10, optB88-vdW and RPBE are single points on those structures. optB88-vdW is close kin to rev-vdW-DF2, so their agreement shows little, and RPBE has no dispersion, so it binds large fragments too weakly. A star marks what is adsorbed. Each fragment is alone in its cell on a clean face, where a film that grows is crowded and rough. Energies are electronic, with no zero-point energy unless they say so. Against 15 barriers of small molecules on Ru, Rh, Ir and NiAl, derived from measurements (three are those of functionals that match molecular beams, one of them RPBE), the mean absolute error was 0.41 eV (46% of the mean size) in rev-vdW-DF2, 0.50 (55%) in r²SCAN+rVV10, 0.35 (39%) in optB88-vdW and 0.16 (18%) in RPBE. On average rev-vdW-DF2 put the 7 from the gas 0.56 eV (77%) too low, the 5 splittings on the surface 0.29 eV (31%) too low and the 3 recombinations 0.28 eV (22%) too high. In rev-vdW-DF2, 29 differences between them of over 0.2 eV (0.87 on average) were 58% off, and 86% had the right sign. So rev-vdW-DF2 missed our pass mark (0.2 eV and 25%, with differences under 50% off and 85% right in sign). RPBE met it. Trends between faces are barely tested. No measured case had a halogen, a precursor or a large ligand, or was on Mo or a silicide."], "members": [{"member": "Co(0001)", "note": "SiN(C(CH3)(NCH(CH3)2))(CH(CH3)2)* changes the cell's moment by -1.9 μB in rev-vdW-DF2, but by +0.8 in r²SCAN+rVV10, so their magnetic states may differ. The top changes the cell's moment by -1.9 μB in rev-vdW-DF2, but by +0.2 in r²SCAN+rVV10, so their magnetic states may differ. ", "rev-vdW-DF2": 0.54, "r²SCAN+rVV10": 0.82, "optB88-vdW": 0.57}, {"member": "CoSi(100)", "note": "On the lowest proposed path DFT found no saddle, and its start relaxed straight to the products.", "r²SCAN+rVV10": 0.21, "optB88-vdW": 0.13}, {"member": "CoSi₂(110)", "rev-vdW-DF2": 0.93, "r²SCAN+rVV10": 1.1, "optB88-vdW": 0.93}, {"member": "CoSi₂(111)", "rev-vdW-DF2": 1.51, "r²SCAN+rVV10": 1.79, "optB88-vdW": 1.48}, {"member": "Cu(111)", "rev-vdW-DF2": 0.85, "r²SCAN+rVV10": 0.87, "optB88-vdW": 0.83}, {"member": "NiSi(010)", "note": "SiN(C(CH3)(NCH(CH3)2))(CH(CH3)2)* moves distant atoms of the slab by up to 0.48 Å, so its energy may include a change of the face itself. The top moves distant atoms of the slab by up to 0.52 Å, so its energy may include a change of the face itself. ", "rev-vdW-DF2": 0.52, "r²SCAN+rVV10": 0.46, "optB88-vdW": 0.59}, {"member": "NiSi(111)", "rev-vdW-DF2": 0.88, "r²SCAN+rVV10": 1.0, "optB88-vdW": 0.84}, {"member": "NiSi₂(111)", "rev-vdW-DF2": 0.89, "r²SCAN+rVV10": 1.14, "optB88-vdW": 0.83}, {"member": "δ-Ni₂Si(100)", "note": "SiN(C(CH3)(NCH(CH3)2))(CH(CH3)2)* moves an atom of the slab by 0.82 Å, so it doesn't simply lie on the face as that was cut. Si* moves an atom of the slab by 0.76 Å, so it doesn't simply lie on the face as that was cut.", "rev-vdW-DF2": 0.94, "r²SCAN+rVV10": 0.98, "optB88-vdW": 0.97}]}]}